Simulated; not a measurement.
{"molecule": "TaF5(thf)", "what": "The cross section and rate for the ionisation of pentafluoro(tetrahydrofuran)tantalum by electrons, with its polarisability, in the gas", "formula": "C4H8F5OTa", "ligands": {"thf": "tetrahydrofuran"}, "about": "Each species is calculated as one molecule in vacuum, in its lowest form found. Molecules are chosen to fill series, and some have never been made.", "series": ["The ions of TaF5L (L neutral), in the gas"], "method": {"structure": "The lowest form found of the neutral, a singlet, from starts that the learned potential OrbMol-v2 proposed. It was relaxed in ωB97X-D3(BJ), in PySCF.", "cross_section": "The binary-encounter-Bethe (BEB) model of Kim and Rudd (Phys. Rev. A 50, 3954), a formula with no fitted constant, on the binding and kinetic energies of Hartree–Fock orbitals from PySCF 2.15.1. Those are in def2-TZVP. The level with the largest share (96%) of the orbital that ωB97X-D3(BJ)'s ion lacks is moved to ωB97M-V's vertical ionisation energy, as is any that lies above that, and the others keep Hartree–Fock's energies, which are often too deep. The rates depend strongly on those levels, so they're rougher than the peak. It's the total over all the ions that a collision gives, but leaves out excitation followed by autoionisation. Orbitals of like energies are listed together. Atoms beyond Ne have that basis uncontracted, and SBKJC core potentials, after Huo and Kim (Chem. Phys. Lett. 319, 576). Ionisation from those cores is left out.", "on_G₀W₀'s_levels": "The same sum, on ωB97X-D3(BJ)'s orbitals in that basis, with their binding energies from PySCF's G₀W₀ (density-fitted, by analytic continuation), and with no level moved. Each estimates a band of the photoelectron spectrum, without spin–orbit coupling, though beyond about 20 eV a real band often breaks up into satellites. Levels that DFT puts deeper than 40 eV only keep DFT's energies, and are marked so. A level's make-up is Löwdin's, in the free atoms' orbitals.", "dipole_and_polarisability": "ωB97M-V without its VV10 term, in PySCF, with all electrons in x2c-TZVPPall and diffuse functions. The polarisability is the electronic part alone, from the dipole in small static fields."}, "checks_against_measurements": ["On 1 measured peak cross section of a transition metal's compound, BEB on Hartree–Fock's levels is off by 0.30 Å² (2.0%), but that is too few to judge. BEB on G₀W₀'s levels is off by 9.7%.", "The rates, and the cross sections away from the peak, aren't checked.", "On 23 measured first photoelectron bands of transition metals' compounds (mostly closed shells), G₀W₀ is off by a mean of 0.25 eV (2.6%) and at most 0.7 eV, which passes the limit of 5% that was set beforehand. Their deeper levels aren't checked.", "On 16 measured polarisabilities (of hydrides, halides, three metallocenes and OsO4), ωB97M-V is off by a mean of 0.31 Å³ (3.6%), which passes the limit of 6% that was set beforehand, as do its trends. It had no case like this one, so this counts as unchecked."], "vertical_ionisation_energy_eV": {"ωB97M-V": 11.38, "PBE0-D3(BJ)": 11.15, "r²SCAN-D4": 10.86, "B2GP-PLYP-D3(BJ)": 11.5}, "Hartree–Fock_orbitals_[binding_eV,kinetic_eV,electrons]": [[13.4, 50.1, 2, "moved to the ionisation energy"], [14.0, 30.9, 2], [14.4, 36.4, 2], [14.7, 36.4, 2], [15.7, 52.6, 2], [16.4, 88.9, 2], [16.6, 53.3, 2], [17.0, 72.6, 4], [17.0, 84.1, 6], [17.5, 42.6, 2], [17.5, 77.3, 6], [17.9, 58.8, 2], [18.8, 71.6, 8], [19.6, 77.6, 4], [20.3, 36.2, 2], [20.7, 43.8, 2], [23.3, 37.8, 2], [23.6, 42.1, 2], [28.5, 40.3, 2], [30.2, 40.3, 2], [39.5, 67.9, 2], [41.3, 107.6, 4], [42.5, 104.4, 6], [53.9, 47.8, 6], [92.6, 36.3, 2], [307.4, 436.0, 8], [561.7, 794.4, 2], [715.1, 1013.4, 10]], "BEB_cross_section_Å²": {"12 eV": 0.0443, "15 eV": 0.369, "20 eV": 2.49, "30 eV": 8.18, "50 eV": 14.3, "70 eV": 16.7, "100 eV": 17.6, "200 eV": 15.7, "500 eV": 10.1, "1000 eV": 6.34}, "its_peak": {"eV": 104, "Å²": 17.6}, "BEB_rate_coefficient_for_Maxwellian_electrons_m³_per_s": {"kT = 2 eV": {"value": 7.1e-17, "with_the_methods'_highest_and_lowest_ionisation_energies": [6.9e-17, 8.5e-17]}, "kT = 3 eV": {"value": 9.6e-16, "with_the_methods'_highest_and_lowest_ionisation_energies": [9.4e-16, 1e-15]}, "kT = 5 eV": {"value": 1e-14, "with_the_methods'_highest_and_lowest_ionisation_energies": [9.9e-15, 1e-14]}, "kT = 10 eV": {"value": 7.7e-14, "with_the_methods'_highest_and_lowest_ionisation_energies": [7.7e-14, 7.9e-14]}}, "on_G₀W₀'s_levels": {"G₀W₀_levels_[binding_eV,kinetic_eV,electrons,make-up]": [[11.8, 56.1, 2, "55% O 2p, 23% H 1s"], [13.3, 32.6, 2, "52% C 2p, 44% H 1s"], [13.5, 38.7, 2, "79% C 2p"], [13.7, 44.1, 2, "63% C 2p"], [13.8, 91.2, 2, "99% F 2p"], [14.1, 69.1, 2, "41% F 2p, 29% O 2p"], [14.5, 85.6, 10, "95% F 2p"], [15.0, 81.8, 4, "93% F 2p"], [15.1, 68.2, 2, "68% F 2p"], [15.5, 46.0, 2, "39% C 2p, 21% H 1s"], [16.1, 65.4, 4, "60% F 2p"], [16.2, 30.5, 2, "63% C 2p, 28% H 1s"], [16.4, 71.1, 4, "76% F 2p"], [16.7, 52.0, 2, "27% F 2p, 24% C 2p"], [16.9, 77.7, 4, "80% F 2p"], [18.4, 31.5, 2, "55% C 2p, 20% O 2p"], [18.7, 39.9, 2, "33% C 2p, 32% O 2p"], [21.1, 39.1, 2, "31% C 2p, 28% C 2s"], [21.1, 43.0, 2, "33% C 2s, 26% H 1s"], [25.2, 41.7, 2, "52% C 2s, 20% H 1s"], [26.3, 41.9, 2, "54% C 2s"], [33.6, 68.1, 2, "59% O 2s"], [35.4, 109.8, 4, "95% F 2s"], [36.3, 105.3, 6, "85% F 2s"], [48.3, 46.9, 6, "94% Ta 5p", "DFT's"], [82.5, 36.6, 2, "98% Ta 5s", "DFT's"], [281.3, 435.5, 8, "99% C 1s", "DFT's"], [525.2, 793.8, 2, "100% O 1s", "DFT's"], [673.4, 1012.9, 10, "100% F 1s", "DFT's"]], "BEB_cross_section_Å²": {"12 eV": 0.00905, "15 eV": 0.604, "20 eV": 4.28, "30 eV": 11.1, "50 eV": 17.9, "70 eV": 20.4, "100 eV": 21.1, "200 eV": 18.4, "500 eV": 11.7, "1000 eV": 7.31}, "its_peak": {"eV": 98, "Å²": 21.1}, "BEB_rate_coefficient_for_Maxwellian_electrons_m³_per_s": {"kT = 2 eV": 1.1e-16, "kT = 3 eV": 1.5e-15, "kT = 5 eV": 1.5e-14, "kT = 10 eV": 1.1e-13}, "agreement": "Its first level, at 11.85 eV, is 4% above ωB97M-V's vertical ionisation energy. Its peak is 20% above that on Hartree–Fock's levels, and its rate at kT = 3 eV is 59% above theirs."}, "in_ωB97M-V": {"dipole_moment_D": 6.67, "mean_polarisability_Å³": 13.4}, "atoms_in_ωB97X-D3(BJ)_Å": "Ta 0.000 0.000 0.000; F 0.015 -0.900 1.663; F -0.524 0.975 -1.533; F -0.671 -1.583 -0.791; F 0.239 1.647 0.901; F 1.780 -0.267 -0.454; C -4.119 1.363 1.085; C -4.345 -0.151 1.033; C -2.935 -0.703 1.174; O -2.098 0.305 0.536; C -2.838 1.535 0.282; H -4.950 1.942 0.657; H -3.967 1.696 2.124; H -5.010 -0.518 1.829; H -4.777 -0.444 0.063; H -2.758 -1.655 0.656; H -2.608 -0.788 2.221; H -3.014 1.596 -0.802; H -2.203 2.372 0.599", "run_times": ["ωB97X-D3(BJ) relaxations of a neutral species, with its vibrations, and its single points in four functionals and with spin–orbit coupling, and its ions at that structure, its Hartree–Fock orbitals and its dipole in small fields, in PySCF (19 atoms): 1,144 s on 16 vCPUs (Intel Xeon).", "ωB97X-D3(BJ) single points of a neutral and its cation, with the neutral's Hartree–Fock orbitals and G0W0 levels, in PySCF (19 atoms): 354 s on 16 vCPUs (AMD EPYC)."]}